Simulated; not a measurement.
{"formula": "SrCO3", "space_group": "C2/m", "property": "refractive index and optical absorption", "method": {"name": "r²SCAN by independent particles, moved to HSE06's gap, without excitons, local fields, phonons or spin–orbit coupling", "program": "dft", "known_error": "In our tests on 54 crystals with direct gaps over 1.2 eV, it missed the refractive index measured below the gap by 3% on average, while Abbe numbers were about a quarter too high, and absorption near the edge was often only half the measured."}, "notes": ["Local fields, which are strong in a molecule or a molecular ion, would lower the index most along its bonds, and can halve the birefringence, though they hardly changed a carbonate's.", "The onsets share the error of HSE06's gap. In our tests on 19 crystals other than halides to which it gave over 6 eV, HSE06 missed the measured gap, mostly an edge of absorption, by 0.65 eV on average, and was usually too narrow.", "The remaining notes are on the crystal's structure and ground state.", "The gap in r²SCAN is typically 20 to 30% too narrow, by our tests."], "values": {"refractive_index_at_long_wavelengths": 1.62, "electronic_permittivity": 2.62, "refractive_index_at_589_nm": 1.63, "refractive_index_at_589_nm_by_polarisation": {"at 31° from c": 1.52, "along b": 1.67, "at 54° from a": 1.7}, "birefringence_at_long_wavelengths": 0.173, "birefringence_at_589_nm": 0.181, "abbe_number": 67, "onset_of_direct_absorption_at_1_per_μm_eV": 7.39, "onset_above_band_gap_eV": 1.19, "onset_of_direct_absorption_at_10_per_μm_eV": 7.98, "direct_absorption_at_589_nm_per_μm": 0, "efficiency_of_an_ideal_solar_cell_0.5_μm_thick_by_direct_absorption_percent": 0.0}, "measured": ["Measured on SrCO3 (Pnma): refractive index 1.61 (at 589 nm).", "Measured on SrCO3 (aragonite type, Pnma): refractive index 1.62 (average over the principal directions).", "Measured on SrCO3 (strontianite, Pnma): size of the birefringence 0.15 (single crystal, at 589 nm)."], "structure": {"cell": {"a": 6.947, "b": 5.112, "c": 8.234, "beta": 112.91}, "sites": [["Sr", "2a", 0, 0, 0], ["Sr", "2c", 0, 0, 0.5], ["C", "4i", 0.4582, 0, 0.2685], ["O", "4i", 0.3771, 0, 0.591], ["O", "8j", 0.1289, 0.282, 0.802]], "relaxed_in": "r²SCAN", "starting_structure": "a calculated one from the Materials Project"}, "ground_state": {"method": "r²SCAN", "program": "dft", "energy_above_hull_meV_per_atom": 46, "magnetic_order": "none"}, "notes_on_the_results": {"notes": ["Every transition is moved up by 1.26 eV, which makes the least direct gap 6.27 eV, as in HSE06. The band gap in HSE06 is 6.20 eV, and without phonons nothing is absorbed between the two.", "The transition across r²SCAN's least direct gap, at Γ, is forbidden or nearly so: its Kane energy 2|p|²/m is under 0.01 eV. The first transition at that point whose mean Kane energy is 1 eV or more lies 1.37 eV higher.", "Direct absorption that is under 1 per μm, but can still matter in a thick piece, begins at the least direct gap of 6.27 eV.", "Some polarisation reaches 1 per μm at 7.30 eV, and at 7.89 eV all of them do, a spread of 0.59 eV. The first polarisation lies at 53° from a and the last at 29° from c, 89° apart.", "Up to 13 eV, the mean ε₂, smoothed by 0.1 eV, has a peak of 4.0 at 9.4 eV.", "The remaining notes are on the crystal's structure and ground state.", "The crystal lies 46 meV per atom above another structure of this formula, a measured one (COD 9008198) in space group Pnma."]}, "run_times": {"this_property": ["HSE06 single point with band energies (10 atoms, 48 k-points, bands at 4 k-points): 7 s on 16 vCPUs (Intel Xeon).", "r²SCAN single point with independent-particle optics (10 atoms, 147 k-points, 72 bands, k·p interpolation between the k-points): 27 s on 4 vCPUs (Intel Xeon).", "r²SCAN single point with independent-particle optics (10 atoms, 147 k-points, 1 k-point for the optics, 30 empty bands): 11 s on 4 vCPUs (Intel Xeon).", "Together these used 4.4 vCPU-minutes."]}}